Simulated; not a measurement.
{"formula": "LiLaW2O8", "space_group": "P-1", "property": "orbital make-up of the electronic states", "method": {"name": "r²SCAN, with Löwdin's projections of the states", "program": "our DFT code", "known_error": "In our tests on 61 crystals, our DFT code and VASP agreed within 0.05 eV on a centre and 1 point on a share nine times in ten, but another choice of orbitals often changes a share by 10 to 60% of itself, and typically moves a centre by 0.1 eV, or by 0.3 for an early metal's d and 0.7 for a metal's p."}, "notes": ["Our DFT code projects the states on free atoms' orbitals, made orthogonal by Löwdin's method, and our own script averages over energy, so counts and shares are approximate.", "A shell's centre is the mean energy of the middle 80% of its filled states, over all its element's atoms, and its marks are the means around their 10% and 90% points. Its count includes its share of the bonds, so a formally empty shell has one too.", "What a shell has below the lowest energy that is counted, as in the 2s bands of N, O and F, is left out, so its count can be short.", "Energies are from the valence-band top, and states are counted down to −12 eV. A shell may have gaps between its marks, so its centre is a mean and needn't be a level. Weight in a distant band can pull a mark far out, and the centre too.", "The shares of the highest filled and the lowest empty state are means over any states that are degenerate with them. Those within 0.3 eV can differ, since a flatter band nearby can outweigh that state.", "The rest of the states lies in shells that aren't named, such as most elements' outer s, or in no orbital, as between the atoms. Most metals' empty p shells aren't projected on, so their neighbours' counts and shares take in part of that weight.", "The d shell of La is wide enough to take in part of the neighbours' states, so its weight in the filled states can be too high.", "The f shell of La is empty in the free atom, so its count is mixed in from other states, and its weight in the filled states depends much on the projection.", "r²SCAN puts the empty f levels of La too low, so their share of the lowest empty states can be too high.", "These states are calculated without spin–orbit coupling, which would split W 5d.", "The remaining notes are on the crystal's structure and ground state.", "In a wide-gap oxide of Ti, V, Nb, Ta, Mo or W, the gap in r²SCAN is typically 0 to 15% below the measured edge of absorption, by our tests."], "structure": {"cell": {"a": 7.134, "b": 7.401, "c": 7.599, "alpha": 114.19, "beta": 115.54, "gamma": 91.03}, "sites": [["Li", "2i", 0.2549, 0.1711, 0.0014], ["La", "2i", 0.1834, 0.7868, 0.4579], ["W", "2i", 0.2554, 0.7931, 0.0237], ["W", "2i", 0.3575, 0.4014, 0.7175], ["O", "2i", 0.0385, 0.802, 0.0847], ["O", "2i", 0.1404, 0.493, 0.8049], ["O", "2i", 0.1823, 0.1487, 0.5711], ["O", "2i", 0.1808, 0.8658, 0.8102], ["O", "2i", 0.2945, 0.4875, 0.5204], ["O", "2i", 0.3854, 0.6691, 0.2534], ["O", "2i", 0.4417, 0.0305, 0.2446], ["O", "2i", 0.485, 0.3277, 0.013]], "relaxed_in": "r²SCAN", "starting_structure": "a calculated one from the Materials Project"}, "values": {"filled_shells": {"La 5d": {"electrons_per_atom": 1.0, "centre_eV": -2.74, "lower_mark_eV": -4.7, "upper_mark_eV": -0.8}, "La 4f": {"electrons_per_atom": 0.2, "centre_eV": -1.69, "lower_mark_eV": -3.8, "upper_mark_eV": -0.3}, "W 5d": {"electrons_per_atom": 3.1, "centre_eV": -3.73, "lower_mark_eV": -4.9, "upper_mark_eV": -2.2}, "O 2p": {"electrons_per_atom": 4.8, "centre_eV": -1.97, "lower_mark_eV": -4.4, "upper_mark_eV": -0.3}}, "shares_within_0.3_eV_of_the_valence_band_top_percent": {"O 2p": 97, "W 5d": 1, "La 5d": 1, "the rest": 2}, "shares_within_0.3_eV_of_the_conduction_band_bottom_percent": {"W 5d": 64, "O 2p": 25, "La 5d": 4, "La 4f": 4, "the rest": 3}, "shares_of_the_highest_filled_state_percent": {"O 2p": 98, "the rest": 2}, "shares_of_the_lowest_empty_state_percent": {"W 5d": 63, "O 2p": 24, "La 5d": 6, "La 4f": 4, "the rest": 3}}, "ground_state": {"method": "r²SCAN", "program": "our DFT code", "energy_above_hull_meV_per_atom": 0, "magnetic_order": "none"}, "run_times": {"this_property": ["Our DFT code, r²SCAN single point with density of states (24 atoms, 4×4×4 k-mesh, 9×9×9 k-mesh for the density of states): 1.9 min on 16 vCPUs (Intel Xeon)."]}}